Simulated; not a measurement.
{"material": "amorphous SiO₂/largely crystalline HfO₂ with an oxide layer of 75% Nb and 25% Mg", "family": "dipole layers between amorphous silica and largely crystalline hafnia", "design": {"dopant": "Mg", "codopant": "Nb", "share": 75}, "added_cations_1e14_per_cm2": {"Mg": 1.81, "Nb": 5.44}, "method": "Learned potentials made this structure. NEP89 quenched the two films, and PET-MAD relaxed them, and then, with every mass set to 25 u, melted the middle of the stack at 5000 K, held it at 3200 K for 4.5 ps, cooled it to 1400 K in 9 ps and then to 100 K, and relaxed it. r²SCAN at 500 eV (PAW, Γ point, dipole correction) then relaxed it for up to 12 steps, towards 0.12 eV/Å. Atoms tagged 0 stayed where the potentials put them, and those tagged 2 moved as one body. The undoped stacks' and crystalline oxides' values were calculated beforehand in the DFT code, with the same PAW files. A threshold shift is the vacuum step of a blank, which is the same stack with a layer of HfO₂, less this stack's.", "check_against_measurements": "This method missed its check: for six elements, differences between mean shifts were 0.32 V off, where 0.25 was allowed and predicting no change gives 0.44. That supports a large change's direction, and not its size. The other quantities are unchecked. No measured shift was compared for Nb.", "limits": "There is no silicon channel, gate metal or fixed charge, and the layer was put at the interface by hand. The potentials have no explicit long-range electrostatics. PET-MAD's energies favour large dipoles more than r²SCAN's do, so it probably exaggerates differences between layers. The slab's free faces can set its gap. The melt's height is fixed by an assumed volume for each oxide, which the added thickness mostly repeats.", "note": "This is one small glass. Its step scatters from glass to glass by 0.6 to 1.2 V, depending on the layer, so only the mean of many is a prediction. A state's shares are as the DFT code divides it among the atoms, and another division would give other shares.", "zero_of_the_shifts": "The blank only adds HfO₂ to HfO₂, which should shift nothing, yet its vacuum step lies 0.26 ± 0.05 V from that of the stack with no layer, for an unknown cause. So the zero of these shifts is unsure by about that much, and those from the blank were mostly more negative than the measured ones. This layer's mean shift is negative from the blank and positive from the stack with no layer, so the calculation doesn't show which way it moves a threshold.", "threshold_shift_of_all_cells_V": {"mean": -0.23, "standard_error": 0.07, "cells": 128, "mean_from_the_stack_with_no_layer": 0.035}, "r2SCAN": {"vacuum_step_hafnia_less_silica_eV": -1.527, "slab_gap_eV": 3.21, "highest_filled_state_shares": {"O": 0.94, "Si": 0.04, "Hf": 0.0, "Mg": 0.02, "Nb": 0.0}, "lowest_empty_state_shares": {"O": 0.29, "Si": 0.01, "Hf": 0.02, "Mg": 0.0, "Nb": 0.68}, "threshold_shift_V": 0.027, "largest_force_left_eV_per_angstrom": 0.242, "dopants": {"Mg": {"effective_coordination_number": 4.29, "oxygen_bond_angstrom": 2.076, "share_of_its_oxygens_on_Si": 0.33, "share_of_its_oxygens_on_Hf": 0.33}, "Nb": {"effective_coordination_number": 4.53, "oxygen_bond_angstrom": 1.917, "share_of_its_oxygens_on_Si": 0.17, "share_of_its_oxygens_on_Hf": 0.48}}, "Si_O_Si_bridges": 45, "oxygens_on_one_Si": 6, "O_O_bonds": 0}, "structure_from_the_learned_potentials": {"cell_angstrom": [10.5, 10.5, 29.0], "elements": "O Si O O O O Si O O O Si O O O Si O O Si O Si O Si O O O Si O Si Si O Si Si O O O O Si O O O O O Si O O O O O Si Si Si Si O O O O O O O O Si O O Si Si Si O O Si O Si O O Hf O Hf Hf Hf Hf O Hf O Hf Hf O O Hf O Hf O Hf O Hf O O Hf O O O Hf O Hf O O O O O O O O O O Hf O O O O O O O O O O O Hf Hf Hf O Hf O O Hf O O O O Hf O Hf O Hf O O O O O O O O Mg Nb O Nb Nb Nb O O O Nb O Mg O O Nb O O O O O", "tags": "0101000010011010010001010111010000100011110111101101010110111110100100111122112212211212121122221111122122211221212221111222122111121211122221211111111111111111111111111", "positions_angstrom": [[2.121, 7.28, 5.06], [6.775, 8.548, 9.703], [10.264, 1.556, 7.795], [3.384, 4.504, 12.968], [2.691, 8.242, 7.549], [8.355, 8.876, 6.614], [4.831, 10.38, 5.944], [0.05, 10.174, 5.834], [8.24, 1.747, 9.63], [6.27, 8.581, 8.182], [0.687, 0.964, 6.571], [1.408, 10.295, 11.123], [1.327, 2.232, 9.715], [10.127, 7.461, 5.431], [0.384, 9.133, 10.553], [0.096, 8.623, 7.847], [5.405, 4.219, 6.21], [5.788, 4.614, 9.721], [1.073, 3.748, 7.4], [0.381, 2.865, 8.554], [3.674, 9.359, 5.365], [8.439, 3.277, 10.123], [3.021, 3.514, 5.537], [7.393, 7.274, 12.416], [0.8, 4.905, 5.076], [3.11, 6.191, 13.121], [0.819, 4.043, 12.594], [2.216, 3.29, 12.946], [0.868, 6.426, 5.644], [5.912, 5.548, 11.129], [1.425, 3.586, 5.824], [3.498, 0.993, 8.166], [4.831, 1.484, 5.47], [4.603, 10.494, 7.536], [7.206, 10.001, 10.214], [6.742, 6.724, 6.453], [9.913, 8.779, 6.385], [4.023, 2.496, 7.768], [3.393, 0.735, 9.744], [9.922, 8.397, 11.679], [9.623, 5.892, 11.554], [6.398, 7.224, 17.955], [6.857, 8.356, 6.696], [8.054, 7.519, 9.961], [2.418, 1.829, 18.197], [9.828, 3.752, 9.405], [4.95, 3.449, 10.389], [1.055, 6.288, 7.262], [0.982, 6.883, 15.141], [5.859, 7.004, 11.838], [1.317, 7.613, 8.152], [8.742, 7.274, 11.437], [0.813, 2.128, 5.421], [9.805, 10.042, 9.733], [2.126, 0.716, 7.314], [2.588, 2.095, 11.924], [6.035, 4.378, 13.991], [6.137, 9.443, 5.7], [8.914, 0.643, 11.916], [1.239, 7.92, 9.782], [2.133, 1.192, 10.651], [1.851, 6.356, 12.083], [4.536, 6.9, 12.8], [5.452, 5.758, 6.823], [8.556, 0.355, 10.363], [3.242, 7.932, 6.032], [4.287, 6.706, 6.216], [5.56, 8.091, 10.686], [4.372, 2.923, 6.225], [5.309, 5.519, 8.43], [0.416, 5.644, 12.513], [7.338, 4.226, 9.43], [6.098, 1.695, 18.276], [4.25, 5.65, 18.454], [2.59, 3.388, 21.919], [4.34, 4.802, 22.405], [0.902, 5.886, 18.438], [9.546, 3.164, 19.826], [4.34, 10.049, 22.418], [6.094, 5.914, 22.125], [6.105, 8.415, 19.783], [9.589, 3.384, 21.923], [0.84, 4.799, 22.405], [2.72, 8.333, 19.793], [2.537, 6.686, 14.548], [2.59, 0.662, 22.122], [9.619, 8.375, 19.806], [4.339, 8.675, 23.89], [0.884, 0.429, 18.629], [7.836, 3.427, 23.878], [4.286, 0.642, 18.41], [7.845, 2.033, 20.056], [9.591, 2.133, 23.507], [2.589, 8.636, 21.935], [4.336, 3.43, 23.876], [0.841, 10.048, 22.418], [0.962, 0.472, 16.436], [7.822, 7.278, 20.115], [4.254, 2.021, 19.909], [7.912, 5.85, 18.628], [5.567, 9.632, 15.413], [7.842, 4.8, 22.408], [0.84, 6.234, 23.936], [7.868, 9.806, 20.141], [4.34, 0.991, 23.935], [6.087, 3.39, 21.921], [6.088, 8.637, 21.935], [0.703, 1.963, 19.958], [7.926, 4.566, 20.281], [0.841, 0.99, 23.937], [0.843, 3.428, 23.876], [8.436, 8.349, 15.58], [2.59, 7.381, 23.514], [4.497, 7.196, 19.893], [7.846, 6.234, 23.938], [9.59, 0.657, 22.127], [6.092, 0.662, 22.124], [2.683, 6.998, 18.225], [9.58, 7.012, 18.316], [7.212, 2.937, 16.222], [0.768, 9.774, 20.279], [9.591, 5.912, 22.12], [9.588, 8.633, 21.933], [4.34, 6.235, 23.934], [6.066, 3.136, 19.812], [7.839, 10.047, 22.42], [6.09, 2.138, 23.505], [0.91, 7.3, 19.984], [2.496, 3.186, 19.831], [0.714, 3.144, 16.496], [4.284, 4.508, 20.241], [2.591, 2.138, 23.504], [4.415, 9.768, 20.238], [2.589, 5.914, 22.12], [5.99, 9.681, 18.135], [8.102, 5.238, 16.473], [7.778, 0.589, 18.518], [7.84, 0.988, 23.94], [9.592, 7.38, 23.514], [0.84, 8.675, 23.89], [6.092, 7.383, 23.516], [2.56, 4.495, 18.332], [7.835, 8.674, 23.892], [7.789, 0.022, 16.525], [9.307, 3.122, 14.611], [6.236, 6.919, 15.356], [8.33, 3.218, 11.774], [0.035, 6.236, 13.965], [0.555, 8.456, 15.374], [5.245, 3.941, 12.257], [9.666, 9.749, 15.832], [4.591, 5.053, 16.486], [6.648, 8.574, 16.32], [6.233, 5.051, 15.654], [8.514, 1.923, 13.287], [2.598, 9.814, 18.411], [0.811, 6.018, 16.457], [6.865, 1.587, 13.831], [8.986, 3.459, 16.463], [9.485, 0.413, 14.461], [6.059, 1.173, 15.689], [9.707, 9.778, 18.123], [4.061, 1.356, 16.429], [2.066, 1.974, 16.174], [9.59, 4.468, 18.252], [6.164, 4.629, 18.468], [2.311, 2.552, 14.373], [9.256, 1.985, 17.911], [0.801, 4.529, 20.24]]}, "structure_after_r2SCAN": {"cell_angstrom": [10.5, 10.5, 29.0], "elements": "O Si O O O O Si O O O Si O O O Si O O Si O Si O Si O O O Si O Si Si O Si Si O O O O Si O O O O O Si O O O O O Si Si Si Si O O O O O O O O Si O O Si Si Si O O Si O Si O O Hf O Hf Hf Hf Hf O Hf O Hf Hf O O Hf O Hf O Hf O Hf O O Hf O O O Hf O Hf O O O O O O O O O O Hf O O O O O O O O O O O Hf Hf Hf O Hf O O Hf O O O O Hf O Hf O Hf O O O O O O O O Mg Nb O Nb Nb Nb O O O Nb O Mg O O Nb O O O O O", "tags": "0101000010011010010001010111010000100011110111101101010110111110100100111122112212211212121122221111122122211221212221111222122111121211122221211111111111111111111111111", "positions_angstrom": [[2.121, 7.28, 5.06], [6.785, 8.572, 9.69], [10.264, 1.556, 7.795], [3.427, 4.526, 12.831], [2.691, 8.242, 7.549], [8.355, 8.876, 6.614], [4.831, 10.38, 5.944], [0.05, 10.174, 5.834], [8.236, 1.759, 9.591], [6.27, 8.581, 8.182], [0.687, 0.964, 6.571], [1.394, 10.3, 11.124], [1.336, 2.226, 9.702], [10.127, 7.461, 5.431], [0.374, 9.145, 10.545], [0.096, 8.623, 7.847], [5.405, 4.219, 6.21], [5.81, 4.599, 9.694], [1.073, 3.748, 7.4], [0.381, 2.865, 8.554], [3.674, 9.359, 5.365], [8.426, 3.292, 10.074], [3.021, 3.514, 5.537], [7.412, 7.256, 12.358], [0.8, 4.905, 5.076], [3.112, 6.196, 12.983], [0.848, 4.052, 12.43], [2.251, 3.333, 12.814], [0.868, 6.426, 5.644], [5.945, 5.542, 11.086], [1.425, 3.586, 5.824], [3.498, 0.993, 8.166], [4.831, 1.484, 5.47], [4.603, 10.494, 7.536], [7.198, 10.024, 10.214], [6.742, 6.724, 6.453], [9.913, 8.779, 6.385], [4.023, 2.496, 7.768], [3.392, 0.701, 9.734], [9.913, 8.403, 11.666], [9.633, 5.895, 11.417], [6.435, 7.331, 17.656], [6.857, 8.356, 6.696], [8.07, 7.552, 9.91], [2.429, 1.998, 18.062], [9.841, 3.755, 9.409], [5.026, 3.409, 10.382], [1.055, 6.288, 7.262], [0.98, 6.895, 14.977], [5.876, 6.999, 11.782], [1.317, 7.613, 8.152], [8.75, 7.277, 11.377], [0.813, 2.128, 5.421], [9.795, 10.058, 9.733], [2.126, 0.716, 7.314], [2.623, 2.08, 11.881], [6.079, 4.562, 13.967], [6.137, 9.443, 5.7], [8.876, 0.698, 11.906], [1.226, 7.932, 9.777], [2.136, 1.173, 10.628], [1.86, 6.359, 11.943], [4.531, 6.918, 12.71], [5.452, 5.758, 6.823], [8.547, 0.382, 10.35], [3.242, 7.932, 6.032], [4.287, 6.706, 6.216], [5.569, 8.098, 10.651], [4.372, 2.923, 6.225], [5.309, 5.519, 8.43], [0.428, 5.645, 12.366], [7.354, 4.243, 9.348], [6.077, 1.804, 18.155], [4.258, 5.834, 18.281], [2.612, 3.594, 21.75], [4.362, 5.008, 22.235], [0.935, 6.036, 18.298], [9.647, 3.302, 19.711], [4.362, 10.255, 22.249], [6.116, 6.12, 21.955], [6.118, 8.6, 19.596], [9.611, 3.59, 21.754], [0.862, 5.006, 22.235], [2.713, 8.51, 19.628], [2.528, 6.69, 14.407], [2.612, 0.868, 21.953], [9.634, 8.519, 19.611], [4.361, 8.881, 23.721], [0.862, 0.658, 18.52], [7.858, 3.633, 23.708], [4.277, 0.764, 18.339], [7.857, 2.278, 19.875], [9.613, 2.339, 23.337], [2.611, 8.842, 21.765], [4.358, 3.636, 23.706], [0.863, 10.254, 22.249], [1.123, 0.528, 16.248], [7.802, 7.462, 19.88], [4.269, 2.193, 19.798], [7.914, 5.954, 18.432], [5.589, 9.894, 15.213], [7.864, 5.006, 22.239], [0.861, 6.44, 23.766], [7.895, 10.015, 19.877], [4.362, 1.197, 23.766], [6.109, 3.596, 21.751], [6.109, 8.843, 21.766], [0.858, 2.154, 19.98], [7.959, 4.77, 20.114], [0.862, 1.196, 23.767], [0.865, 3.634, 23.706], [8.469, 8.415, 15.442], [2.612, 7.587, 23.345], [4.52, 7.392, 19.691], [7.867, 6.44, 23.769], [9.612, 0.863, 21.958], [6.114, 0.868, 21.955], [2.666, 7.165, 18.066], [9.599, 7.082, 18.18], [7.817, 2.494, 16.45], [0.735, 9.964, 20.124], [9.613, 6.118, 21.951], [9.61, 8.839, 21.764], [4.362, 6.441, 23.765], [6.066, 3.306, 19.662], [7.86, 10.253, 22.251], [6.112, 2.344, 23.336], [0.918, 7.481, 19.829], [2.547, 3.363, 19.684], [0.667, 3.172, 16.346], [4.308, 4.703, 20.085], [2.613, 2.344, 23.335], [4.444, 9.965, 20.097], [2.611, 6.12, 21.95], [5.805, 9.758, 17.917], [7.989, 5.229, 16.278], [7.877, 0.884, 18.33], [7.862, 1.195, 23.771], [9.614, 7.586, 23.345], [0.862, 8.881, 23.721], [6.114, 7.589, 23.346], [2.599, 4.649, 18.146], [7.857, 8.88, 23.722], [7.815, -0.036, 16.501], [9.27, 3.415, 14.369], [6.207, 7.316, 14.951], [8.272, 3.261, 11.715], [0.031, 6.242, 13.812], [0.592, 8.48, 15.186], [5.383, 3.893, 12.25], [9.729, 9.738, 15.738], [4.593, 5.423, 16.307], [6.629, 8.837, 16.161], [6.222, 5.556, 15.454], [8.498, 2.006, 13.256], [2.612, 9.975, 18.285], [0.767, 6.046, 16.3], [6.812, 1.807, 13.792], [9.242, 3.586, 16.258], [9.451, 0.587, 14.494], [6.093, 1.331, 15.631], [9.889, 9.76, 17.856], [4.077, 1.493, 16.289], [2.164, 2.018, 16.041], [9.583, 4.541, 18.076], [6.144, 4.748, 18.286], [2.305, 2.674, 14.275], [9.668, 1.87, 18.115], [0.82, 4.734, 20.054]]}, "run_times": ["melt and quench of 2 cells with the learned potential PET-MAD, 64 runs (169 atoms): 3,470 to 7,090 s each on 4 vCPUs (AMD EPYC, Intel Xeon).", "r²SCAN relaxation, 128 runs (169 atoms): 114 to 1,054 s each on 16 vCPUs (AMD EPYC, Intel Xeon).", "HSE06 single point, 4 runs (169 atoms): 475 to 845 s each on 16 vCPUs (AMD EPYC, Intel Xeon)."]}